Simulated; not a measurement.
{"formula": "GaPO4", "space_group": "P3_121", "property": "band gap", "method": {"name": "HSE06, without phonons or spin–orbit coupling, but for the values that name the coupling", "program": "dft"}, "structure": {"cell": {"a": 4.905, "c": 11.081}, "sites": [["Ga", "3a", 0.4562, 0, "1/3"], ["P", "3b", 0.4561, 0, "5/6"], ["O", "6c", 0.0887, 0.681, 0.2746], ["O", "6c", 0.1345, 0.726, 0.7951]], "relaxed_in": "r²SCAN", "starting_structure": "a measured one from the Crystallography Open Database"}, "values": {"band_gap_eV": 6.68, "gap_type": "indirect", "valence_top_at": "K", "conduction_bottom_at": "Γ", "least_direct_gap_eV": 6.8, "least_direct_gap_at": "Γ", "band_gap_with_spin_orbit_eV": 6.68}, "measured": ["Measured: band gap 7.1 eV."], "ground_state": {"method": "r²SCAN", "program": "dft", "energy_above_hull_meV_per_atom": 0, "band_gap_eV": 5.41, "magnetic_order": "none"}, "notes_on_the_results": {"notes": ["Spin–orbit coupling doesn't change the gap in r²SCAN on this structure, and so is taken not to change HSE06's."], "on_the_method": {"known_error": "In our tests on 19 crystals other than halides to which it gave over 6 eV, HSE06 missed the measured gap, mostly an edge of absorption, by 0.65 eV on average, and was usually too narrow."}}, "run_times": {"this_property": ["HSE06 single point with band energies (18 atoms, 36 k-points, bands at 1 k-point): 63 s on 16 vCPUs (Intel Xeon).", "r²SCAN+SOC single point with band energies (18 atoms, 50 k-points, with a search for the band edges): 1.8 min on 16 vCPUs (AMD EPYC).", "Together these used 46 vCPU-minutes.", "Of these, the runs added for a study of the band edges with spin–orbit coupling used 29 vCPU-minutes."]}}